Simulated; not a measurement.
{"formula": "Sc3PtAl3Ge2", "space_group": "P-62m", "property": "phonon-limited electrical resistivity", "method": {"name": "Harmonic phonons and their coupling to the electrons by linear response in PBEsol, with spin–orbit coupling, and then the Boltzmann equation, whose result our own script scales to the converged plasma energy", "program": "dft", "known_error": "In our tests on 16 heavy metals it gave 0.6 to 1.3 times the measured resistivities, and typically 0.85 times."}, "notes": ["The mesh of phonons stands for a supercell 12 Å wide. The electrons' smearing of 0.4 eV, with which the phonons were calculated, can hide a weak charge-density wave. For the sums over the Fermi surface, the phonons and their coupling were interpolated onto a much denser mesh.", "The resistivity that is given without an axis is the inverse of the conductivity's mean over directions, the mean free path is a mean too, and the plasma energy a root mean square.", "The wire is a square one along the best of three directions at right angles, whose walls scatter every electron diffusely. Wires in other directions may differ: in our two tests on cubic metals, they gave up to 7% more in NiAl, and about twice as much in ReO₃.", "Spin fluctuations are left out, and if they are strong here they would add to the resistivity.", "In our tests on 19 superconductors, which were without spin–orbit coupling, λ in PBEsol missed the value inferred from experiment by a factor of 1.4 on average.", "It's in PBEsol since we don't run r²SCAN's linear response with spin–orbit coupling."], "caution": "Some of these results are doubtful; see the notes after them.", "values": {"resistivity_300K_microohm_cm": 53, "resistivity_by_axis_300K_microohm_cm": {"a": 47, "c": 72}, "resistivity_rise_300K_percent_per_K": 0.38, "resistivity_77K_microohm_cm": 6.9, "resistivity_of_8nm_wire_along_best_of_three_axes_300K_microohm_cm": 66, "current_weighted_mean_free_path_300K_nm": 4.7, "drude_lifetime_300K_fs": 10, "electronic_thermal_conductivity_by_wiedemann_franz_300K_W_per_m_K": 14, "plasma_energy_eV": 3.0, "plasma_energy_by_axis_eV": {"a": 3.2, "c": 2.6}, "root_mean_square_fermi_speed_1e6_m_per_s": 0.35, "states_of_both_spins_at_fermi_level_per_eV_per_atom": 0.5, "electron_phonon_coupling_lambda": 0.48, "transport_electron_phonon_coupling": 0.46, "phonon_energy_below_which_half_of_the_transport_coupling_lies_meV": 23, "phonon_energy_below_which_half_of_the_resistivity_at_77K_lies_meV": 16}, "structure": {"cell": {"a": 6.688, "c": 4.063}, "sites": [["Sc", "3f", 0.4163, 0, 0], ["Pt", "1a", 0, 0, 0], ["Al", "3g", 0.7612, 0, 0.5], ["Ge", "2d", "1/3", "2/3", 0.5]], "relaxed_in": "r²SCAN", "starting_structure": "a calculated one from the Open Quantum Materials Database"}, "ground_state": {"method": "r²SCAN", "program": "dft", "energy_above_hull_meV_per_atom": 0, "magnetic_order": "none"}, "notes_on_the_results": {"notes": ["The values aren't for the structure given, but for the one to which it relaxes again in PBEsol without spin–orbit coupling, where its volume is 1.6% smaller.", "The density of states is averaged over much less than 0.1 eV, and a mean over that range differs from it.", "In μΩ cm, the resistivity is 1207 times the transport coupling, λ_tr, over the square of the plasma energy in eV, times 0.94 for how fully 300 K excites the phonons, and times 0.93 for the rest: the current favours the states that scatter least, and the bands change within kT of the Fermi level. The rise with temperature and the value at 77 K are by Ziman's formula, which at 77 K lay 10 to 80% above the full Boltzmann equation in our tests.", "The mean free path isn't scaled to the converged plasma energy, and its convergence with the mesh for the Fermi surface wasn't checked. With an eighth of the points on the mesh for the Fermi surface, the resistivity comes out within 1%, and the wire's differs by under 1%. The full mesh's density of states is within 3% of the converged one. The phonons' own mesh wasn't refined. At q = (0, 0, 0.5) and q = (0.5, 0, 0.5) in the reciprocal axes of the cell that is given, where a distortion would double the primitive cell, the phonons are merely interpolated, so an instability there could be missed."]}, "run_times": {"this_property": ["PBEsol single point, 2 runs (9 atoms): 8 s (768 k-points) and 10 s (96 k-points) on 4 vCPUs.", "PBEsol relaxation (9 atoms, 324 k-points, 5 steps): 9 s on 4 vCPUs (AMD EPYC 9R45).", "PBEsol+SOC DFPT electron–phonon coupling with its ground state, Boltzmann resistivity and Eliashberg equations (9 atoms, 324 k-points, 12-point q-mesh, 6,144-point fine k- and q-mesh): 38 min on 60 vCPUs (Intel Xeon).", "Together these used 38 vCPU-hours."]}}